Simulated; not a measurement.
{"step": "CH3CH(CH)NC(CH3)O* + O* → CH3CH(C)NC(CH3)O* + OH*", "face": "Co(0001)", "about": "Part of a network of reactions for the thermal atomic layer deposition of Co on itself. The slab was cut from the crystal at rev-vdW-DF2's lattice (a = 2.478, c = 4.003 Å), and is 6.0 Å thick, with its lowest 50% of atoms held. It's a magnet in rev-vdW-DF2, with up to 1.7 μB on an atom, and the learned potentials that proposed its structures take no spin. In rev-vdW-DF2's tests of this slab with Cl, CO and an adatom, a finer k-mesh than the energies' moved an energy of adsorption by up to 0.02 eV (1.2%), a wider cell (where the site was the same) by 0.01 eV (0.7%), and more held layers by 0.02 eV (0.9%), where the percentages are of those energies' mean size. r²SCAN+rVV10 makes the clean slab a stronger magnet than rev-vdW-DF2 does (1.80 μB an atom against 1.67), and can stand apart on it: counted from CH₄ and H₂, it puts a C atom 0.67 eV higher, against at most 0.13 on the pure metals without spin.", "method": "Plane-wave PAW DFT in our DFT code. rev-vdW-DF2 made the structures and vibrations, from starts that learned potentials proposed, and r²SCAN+rVV10, optB88-vdW and RPBE are single points on those structures. optB88-vdW is close kin to rev-vdW-DF2, so their agreement shows little, and RPBE has no dispersion, so it binds large fragments too weakly. A star marks what is adsorbed. Each fragment is alone in its cell on a clean face, where a film that grows is crowded and rough. Energies are electronic, with no zero-point energy unless they say so. The slab is Co64, with its lowest 32 atoms held, in a cell of 0.85 nm² by 22.5 Å, with a dipole correction. Its k-mesh is 2×2 shifted for structures and 3×3 shifted for energies, which are extrapolated from a Gaussian smearing of 0.2 eV. Each energy had a search for lower electronic states. rev-vdW-DF2's also tested for a magnet, and the other methods have spin only where it found one. Wavenumbers are with the slab held still, so by the reduced mass the stretch of a bond to one of its atoms is too low, by up to about half where that atom is much the lighter. Reactants and products are each at their lowest found, and apart, from runs that aren't among those timed here. Atoms count as bonded within 1.22 times the sum of their covalent radii plus 0.1 Å, and hollows of different stacking aren't told apart.", "search": "The learned potential PET-MAD began 18 scans and 40 guesses with the bonds half made, and refined the lowest, which it also tried at 24 other places. Another learned potential climbed from 32 copies of the lowest tops. DFT tried 3 of the lowest paths, and a lower one may exist. Moves between sites and conformers are taken to be faster than the step. One calculator jumped between all these structures, which is the likely cause of any warning on its trajectory's energy.", "known_errors": ["Against 15 barriers of small molecules on Ru, Rh, Ir and NiAl, derived from measurements (three are those of functionals that match molecular beams, one of them RPBE), the mean absolute error was 0.41 eV (46% of the mean size) in rev-vdW-DF2, 0.50 (55%) in r²SCAN+rVV10, 0.35 (39%) in optB88-vdW and 0.16 (18%) in RPBE. On average rev-vdW-DF2 put the 7 from the gas 0.56 eV (77%) too low, the 5 splittings on the surface 0.29 eV (31%) too low and the 3 recombinations 0.28 eV (22%) too high. In rev-vdW-DF2, 29 differences between them of over 0.2 eV (0.87 on average) were 58% off, and 86% had the right sign. So rev-vdW-DF2 missed our pass mark (0.2 eV and 25%, with differences under 50% off and 85% right in sign). RPBE met it. Trends between faces are barely tested. No measured case had a halogen, a precursor or a large ligand, or was on Mo or a silicide.", "A random 162 steps were searched again on PET-MAD alone, about three times as hard and from another seed. In rev-vdW-DF2 its top was over 0.1 eV lower (about 14% of a typical barrier) in 24, and that much higher in 11. Only 10 of the lower ones were converged saddles that lead to the products, and those were at most 0.5 eV lower.", "As a test of the program alone, VASP made r²SCAN+rVV10 single points on the same structures for 1099 steps of smaller fragments without spin. Its barriers differed from our DFT code's by a mean 0.004 eV (0.6% of their mean size), and by at most 0.03."], "outcome": "The top is a saddle that was converged on DFT's forces, with a negative curvature along its mode. DFT relaxations from its two sides gave the structures before and after it. Those could stop at 0.05 eV/Å, so either may be a shelf and no true minimum.", "top_above_the_reactants_eV": {"rev-vdW-DF2": 1.22, "r²SCAN+rVV10": 1.4, "optB88-vdW": 1.23, "RPBE": 1.27, "range": "0.18 eV, 14% of their mean size (0.18 eV without RPBE)"}, "reaction_energy_eV": {"rev-vdW-DF2": 0.18, "r²SCAN+rVV10": 0.2, "optB88-vdW": 0.2, "RPBE": 0.14, "range": "0.06 eV, 33% of their mean size (0.02 eV without RPBE)", "signs": "agree"}, "rates": {"about": "By transition-state theory, at kT/h over the highest in free energy of the top and the two sides, with no tunnelling, diffusion or count of equivalent paths. Where two fragments meet, a constant is per site, and is to be multiplied by both coverages. The adsorbate's atoms vibrate harmonically on a rigid slab, with imaginary modes and those under 50 cm⁻¹ raised to that, which understates the entropy of what is loosely bound.", "°C": [200, 300, 400], "forward": {"rev-vdW-DF2_zero_point_change_to_the_top_eV": -0.12, "rev-vdW-DF2_prefactor_over_the_top_at_300_°C_per_s": "1.1e+13", "log10_rate_constant_per_s": {"rev-vdW-DF2": [1.3, 3.4, 4.9], "r²SCAN+rVV10": [-0.7, 1.8, 3.5], "optB88-vdW": [1.1, 3.3, 4.8], "RPBE": [0.7, 3.0, 4.5], "range": [2.0, 1.6, 1.4], "range_without_RPBE": [2.0, 1.6, 1.4]}}, "backward": {"rev-vdW-DF2_zero_point_change_to_the_top_eV": -0.14, "rev-vdW-DF2_prefactor_over_the_top_at_300_°C_per_s": "4.5e+12", "log10_rate_constant_per_s": {"rev-vdW-DF2": [3.0, 4.7, 5.9], "r²SCAN+rVV10": [1.2, 3.3, 4.7], "optB88-vdW": [3.1, 4.8, 6.0], "RPBE": [2.1, 3.9, 5.3], "range": [1.9, 1.5, 1.3], "range_without_RPBE": [1.9, 1.5, 1.3]}}}, "in_rev-vdW-DF2": {"apart": {"CH3CH(CH)NC(CH3)O*": "C to 3 Co; N to 1 Co; O to 1 Co", "O*": "O to 3 Co", "CH3CH(C)NC(CH3)O*": "C to 3 Co; N to 1 Co; O to 1 Co", "OH*": "O to 3 Co"}, "along_the_path": {"before": {"eV_against_the_top_on_the_structures_mesh": -1.12, "parting_C1–H2_Å": 1.12, "forming_H2–O16_Å": 2.54, "bonded": "C to 3 Co; N to 1 Co; O to 1 Co; O to 3 Co"}, "top": {"eV_against_the_top_on_the_structures_mesh": 0.0, "parting_C1–H2_Å": 2.35, "forming_H2–O16_Å": 1.4, "bonded": "C to 3 Co; H to 1 Co; N to 1 Co; O to 1 Co; O to 3 Co"}, "after": {"eV_against_the_top_on_the_structures_mesh": -0.94, "parting_C1–H2_Å": 3.68, "forming_H2–O16_Å": 0.97, "bonded": "C to 3 Co; N to 1 Co; O to 1 Co; O to 3 Co"}}, "at_the_top": {"bonds_to_the_slab_Å": {"C1–Co(s)": [1.85, 1.85, 1.88], "H2–Co(s)": [1.52], "N9–Co(s)": [1.95], "O15–Co(s)": [1.96], "O16–Co(s)": [1.89, 1.89, 1.96]}, "own_bonds_Å": {"C1–C3": 1.52, "C3–C5": 1.53, "C3–N9": 1.48, "N9–C10": 1.32, "C10–C11": 1.5, "C10–O15": 1.29}, "bader_charge_e": -1.72, "bader_charges_e": {"C1": -0.52, "C3": 0.35, "C5": 0.02, "N9": -1.12, "C10": 1.27, "C11": 0.02, "O15": -1.13, "O16": -0.92}, "work_function_eV": {"clean": 5.21, "with_it": 4.13}, "d_band_centre_of_the_bonded_atoms_when_clean_eV": -1.39, "moment_of_the_cell_μB": {"clean": 106.89, "with_it": 104.43}, "largest_move_of_a_slab_atom_Å": 0.54, "wavenumbers_cm-1": "1103i 22i 66 106 123 151 188 223 236 246 286 304 328 369 416 449 464 498 548 563 610 615 826 923 975 1001 1010 1039 1070 1101 1224 1257 1340 1346 1373 1401 1420 1426 1434 1467 1803 2888 2933 2960 3004 3016 3016 3062", "structure_Å": "C1 0.00 0.00 1.25; H2 -1.95 1.10 1.95; C3 0.79 -0.33 2.50; H4 0.91 0.59 3.10; C5 0.13 -1.42 3.35; H6 0.05 -2.35 2.77; H7 0.70 -1.62 4.27; H8 -0.89 -1.11 3.63; N9 2.11 -0.77 1.96; C10 3.24 -0.74 2.64; C11 3.35 -0.34 4.09; H12 4.03 0.52 4.16; H13 3.82 -1.16 4.65; H14 2.39 -0.08 4.55; O15 4.36 -1.05 2.07; O16 -3.04 1.74 1.36; Co(s) -0.44 -1.27 -0.02; Co(s) -1.50 0.85 0.52; Co(s) 0.85 1.01 -0.05; Co(s) 2.07 -1.22 0.07; Co(s) 4.57 -1.23 0.13; Co(s) -2.84 3.11 0.07; Co(s) -4.12 0.91 0.06"}}, "doubts": ["Some of these results are doubtful; see the notes after them."], "notes_on_the_results": {"doubts": ["The top changes the cell's moment by -2.5 μB in rev-vdW-DF2, but by -0.2 in r²SCAN+rVV10, so their magnetic states may differ."]}, "run_times": ["a search for a fragment's poses with the learned potential PET-MAD (79 atoms): 1,473 s on 16 vCPUs (Intel Xeon).", "a search for a step's saddles with the learned potential PET-MAD (80 atoms): 4,410 s on 16 vCPUs (Intel Xeon).", "rev-vdW-DF2 search for a saddle and its ends in our DFT code, with the learned potential PET-MAD choosing the steps, 2 runs (80 atoms): 1,249 to 2,058 s each on 16 vCPUs (AMD EPYC, Intel Xeon).", "rev-vdW-DF2 relaxation of a slab in our DFT code (64 atoms): 82 s on 16 vCPUs (Intel Xeon).", "rev-vdW-DF2 single point on a slab in our DFT code, with a search for lower electronic states, 3 runs (64 to 80 atoms): 138 to 294 s each on 16 vCPUs (Intel Xeon).", "r²SCAN+rVV10 single point on a slab in our DFT code, with a search for lower electronic states, 2 runs (64 to 80 atoms): 241 to 270 s each on 16 vCPUs (AMD EPYC).", "optB88-vdW single point on a slab in our DFT code, with a search for lower electronic states, 2 runs (64 to 80 atoms): 277 to 402 s each on 16 vCPUs (Intel Xeon).", "RPBE single point on a slab in our DFT code, with a search for lower electronic states, 2 runs (64 to 80 atoms): 124 to 177 s each on 16 vCPUs (AMD EPYC).", "searches for saddles and their ends with a learned potential, and not DFT (80 atoms): 18 s on one shared H100.", "rev-vdW-DF2 force constants of an adsorbate by finite differences in our DFT code, 3 runs (80 atoms): 794 to 941 s each on 16 vCPUs (AMD EPYC, Intel Xeon)."]}